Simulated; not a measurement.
{"formula": "Sc5Co2In2Ga", "space_group": "P4/mbm", "property": "Bader charges", "method": {"name": "r²SCAN, with Bader's analysis of the density", "program": "our DFT code", "known_error": "In our tests on over 100 crystals, our DFT code's and VASP's mean charges of an element differed by 0.01 e in the median, and by about 0.3 e at most, in perchlorates, where our DFT code's match a calculation with all the electrons."}, "notes": ["A Bader charge is not an oxidation state: in a salt it's usually smaller, and in an alloy it also counts how the atoms share the space.", "Our own script averages the atoms' charges, and gives any maximum of the density on a bond between two like atoms of a non-metal or metalloid to those atoms.", "Electrons between the atoms, as in an electride, count as an atom's unless the density has a maximum there.", "The remaining notes are on the crystal's structure and ground state.", "r²SCAN puts the magnetic metals Cr, Fe and Co too low in energy beside many of their compounds, so one that has been made can seem unstable, most of all where that element is among its competing phases.", "r²SCAN can give a metal moments that are too large, or that the real one lacks, and can choose the wrong order."], "caution": "The crystal's structure or ground state is in some doubt; see the notes after the results.", "structure": {"cell": {"a": 10.982, "c": 3.227}, "sites": [["Sc", "2c", 0, 0.5, 0.5], ["Sc", "8j", 0.073, 0.2047, 0.5], ["Co", "4g", 0.3694, 0.8694, 0], ["In", "4g", 0.173, 0.673, 0], ["Ga", "2a", 0, 0, 0]], "relaxed_in": "r²SCAN", "starting_structure": "a calculated one from the Alexandria database"}, "values": {"mean_charges_e": {"Sc": 1.39, "Co": -1.7, "In": -0.84, "Ga": -1.87}, "mean_basin_volumes_Å3": {"Sc": 12.3, "Co": 21.7, "In": 29.9, "Ga": 29.9}}, "ground_state": {"method": "r²SCAN", "program": "our DFT code", "energy_above_hull_meV_per_atom": 119, "magnetic_order": "antiferromagnetic", "kind_of_order_is_decided_in_this_method": false}, "notes_on_the_results": {"notes": ["The remaining notes are on the crystal's structure and ground state.", "The magnetic order is undecided, since the lowest states are too close to rank with confidence."]}, "run_times": {"this_property": ["Our DFT code, r²SCAN single point with Bader charges (20 atoms, 256 k-points, spin-polarised): 2.7 min on 16 vCPUs (Intel Xeon)."]}}